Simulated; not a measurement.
{"material": "amorphous Sn₁₃Sb₈Te₇₉", "nominal_atomic_percent": {"Sb": 8.0, "Sn": 13.0, "Te": 79.0}, "how_its_cells_were_made": "A learned potential (a NEP) cooled 6 melts of about 100 atoms (starting temperature 1200 K) at 0.7 to 2.1 K/ps, under 0.3 GPa, and another, PET-MAD, annealed them. VASP, in r²SCAN+rVV10 without spin, then relaxed each glass's atoms and volume at 0 K. The melts were cooled under a load, which was chosen to bring six trial glasses near their measured densities. So fast a quench leaves more disorder than a real glass has, and the composition may really crystallise or unmix.", "cell": "Number 3 of 6. One cell's values scatter about the glass's.", "atoms_in_the_cell": {"Sb": 8, "Sn": 13, "Te": 79}, "structure": {"method": "A learned potential's quench, last relaxed in r²SCAN+rVV10 by our DFT code.", "cubic_cell_side_angstrom": 15.28, "positions_angstrom": {"Sb": [[5.14, 4.77, 5.46], [11.65, 4.87, 9.8], [8.36, 14.82, 3.0], [7.26, 13.19, 14.49], [12.71, 9.32, 10.65], [2.57, 3.26, 8.43], [1.7, 13.09, 6.97], [5.25, 13.09, 4.43]], "Sn": [[8.52, 4.82, 12.09], [1.35, 4.09, 4.1], [13.8, 13.79, 0.42], [3.15, 4.74, 0.55], [11.82, 2.88, 5.83], [14.28, 0.13, 7.92], [7.11, 9.01, 2.49], [9.77, 10.11, 14.97], [13.96, 14.82, 4.0], [0.05, 9.78, 0.95], [11.75, 2.13, 1.39], [4.0, 10.81, 0.57], [1.35, 11.62, 3.19]], "Te": [[8.62, 0.24, 11.21], [8.37, 2.13, 1.75], [13.8, 0.28, 12.25], [5.8, 14.13, 1.65], [6.55, 3.35, 13.66], [11.89, 1.4, 8.69], [9.19, 7.3, 13.65], [10.2, 11.64, 8.72], [5.72, 2.61, 2.76], [8.85, 8.87, 10.96], [10.81, 9.46, 7.12], [11.08, 0.44, 4.29], [3.11, 6.3, 11.9], [0.07, 6.14, 9.15], [2.39, 8.87, 14.77], [2.93, 9.34, 9.24], [12.75, 4.13, 3.25], [9.21, 5.52, 0.62], [14.56, 1.05, 1.42], [9.68, 12.97, 0.66], [6.54, 10.34, 14.75], [4.86, 0.01, 12.74], [1.11, 6.13, 6.24], [4.58, 12.61, 11.96], [0.05, 9.79, 11.71], [6.75, 6.17, 1.73], [7.05, 3.65, 7.32], [8.92, 12.11, 12.21], [1.82, 14.28, 4.35], [12.29, 4.31, 14.67], [8.75, 6.5, 9.61], [5.6, 9.09, 10.16], [0.34, 7.67, 3.0], [0.48, 5.31, 15.27], [0.97, 10.32, 5.85], [0.44, 12.29, 14.23], [14.67, 1.93, 5.69], [7.48, 10.01, 6.65], [3.84, 2.01, 0.79], [11.74, 14.52, 13.92], [8.97, 4.05, 5.07], [6.84, 7.73, 5.21], [12.36, 10.84, 13.9], [4.96, 6.1, 14.12], [11.39, 6.71, 2.66], [7.67, 14.94, 7.69], [14.11, 3.49, 9.21], [13.42, 6.6, 11.36], [2.48, 3.14, 11.97], [13.7, 13.47, 10.43], [9.86, 6.43, 6.21], [7.84, 11.84, 4.57], [5.46, 6.22, 10.38], [13.5, 9.24, 8.0], [3.59, 6.02, 7.56], [10.76, 13.4, 6.53], [8.4, 1.13, 13.9], [0.81, 12.0, 10.18], [5.11, 2.82, 9.53], [2.6, 13.31, 0.46], [13.45, 8.39, 14.52], [6.7, 0.53, 5.19], [11.0, 3.32, 12.42], [10.03, 9.35, 2.43], [13.21, 8.25, 4.2], [4.45, 12.51, 7.37], [15.21, 3.64, 13.08], [2.19, 0.53, 13.15], [1.74, 0.26, 8.82], [3.37, 2.52, 5.66], [5.03, 15.22, 8.51], [12.45, 5.65, 7.0], [4.12, 10.45, 3.36], [13.51, 12.98, 6.56], [13.31, 12.16, 2.63], [3.45, 9.27, 6.45], [3.39, 6.08, 2.98], [8.74, 2.67, 9.93], [6.8, 12.26, 10.4]]}}, "density": {"method": "The volume that VASP's r²SCAN+rVV10 gave after the learned potential's quench.", "known_error": "It was about 4% under the measured density in 32 chalcogenide glasses and films.", "g_per_cm3": 5.86}, "thermal_conductivity": {"method": "Calculated by the harmonic theory of Allen and Feldman, in r²SCAN+rVV10 without spin, by our plane-wave PAW DFT code. That relaxed the cell's atoms again at its volume, to 0.003 eV/Å, and found its force constants by perturbation theory, at 300 eV and Γ. They were interpolated to 4×4×4 wavevectors. The long-ranged forces of the Born charges are left out in this cell, where the filled and empty levels at that k-point, which may be a defect's, lie within 0.5 eV, and the levels there are smeared by 0.05 eV. A mode's diffusivity sums its couplings to the others by the heat flux, and we gave that sum's delta function a Gaussian's standard deviation of 0.25 meV, which is four spacings of the lower half of the modes. The modes have Bose–Einstein statistics, and the structure is frozen at every temperature. Anharmonicity, the long free paths of sound waves, any electrons' heat and a film's interfaces are left out.", "known_error": "It usually reads low, and it failed its check on changes. For about 35 chalcogenide glasses and films at room temperature, it gave a median of about 0.75 of the measured value, and 0.6 to 1.15 for eight in ten. Most bulk selenides read about 0.7, as did Ge₂Sb₂Te₅, the best-measured film, while one laboratory's films and two Te-rich glasses mostly read high. It followed the changes among bulk Ge–Ga–Se glasses, but among like tellurides it did worse than assuming none. Other temperatures are unchecked, and many such glasses soften or crystallise below 600 K.", "cautions": ["Some of these results are doubtful; see the notes after them."], "at_300_k_w_per_m_k": 0.157, "along_x_y_and_z_at_300_k_w_per_m_k": [0.16, 0.154, 0.156], "by_temperature_w_per_m_k": {"100 K": 0.149, "150 K": 0.154, "200 K": 0.156, "250 K": 0.156, "300 K": 0.157, "400 K": 0.157, "500 K": 0.158, "600 K": 0.158}, "notes_on_the_results": {"cautions": ["In this cell, some interpolated modes away from Γ are imaginary, and are left out."]}}, "notes_on_the_results": {"remarks": ["2 of the 6 melts showed Bragg peaks at first, and ended amorphous only when cooled again, faster."]}, "run_times": ["r²SCAN+rVV10 relaxation, perturbation theory and Allen–Feldman sums in our DFT code (100 atoms): 3,844 s on 16 vCPUs (AMD EPYC)."]}